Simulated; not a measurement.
{"formula": "Zr2ON2", "space_group": "P1", "property": "orbital make-up of the electronic states", "method": {"name": "r²SCAN, with Löwdin's projections of the states", "program": "our DFT code", "known_error": "In our tests on 61 crystals, our DFT code and VASP agreed within 0.05 eV on a centre and 1 point on a share nine times in ten, but another choice of orbitals often changes a share by 10 to 60% of itself, and typically moves a centre by 0.1 eV, or by 0.3 for an early metal's d and 0.7 for a metal's p."}, "notes": ["Our DFT code projects the states on free atoms' orbitals, made orthogonal by Löwdin's method, and our own script averages over energy, so counts and shares are approximate.", "A shell's centre is the mean energy of the middle 80% of its filled states, over all its element's atoms, and its marks are the means around their 10% and 90% points. Its count includes its share of the bonds, so a formally empty shell has one too.", "What a shell has below the lowest energy that is counted, as in the 2s bands of N, O and F, is left out, so its count can be short.", "Energies are from the valence-band top, and states are counted down to −12 eV. A shell may have gaps between its marks, so its centre is a mean and needn't be a level. Weight in a distant band can pull a mark far out, and the centre too.", "The shares of the highest filled and the lowest empty state are means over any states that are degenerate with them. Those within 0.3 eV can differ, since a flatter band nearby can outweigh that state.", "The rest of the states lies in shells that aren't named, such as most elements' outer s, or in no orbital, as between the atoms. Most metals' empty p shells aren't projected on, so their neighbours' counts and shares take in part of that weight.", "The remaining notes are on the crystal's structure and ground state.", "The gap in r²SCAN is typically 20 to 30% too narrow, by our tests."], "structure": {"cell": {"a": 8.772, "b": 8.78, "c": 8.795, "alpha": 109.42, "beta": 109.53, "gamma": 109.35}, "sites": [["Zr", "1a", 0, 0, 0], ["Zr", "1a", 0.0042, 0.5055, 0.5026], ["Zr", "1a", 0.0337, 0.2443, 0.7178], ["Zr", "1a", 0.2164, 0.4658, 0.1888], ["Zr", "1a", 0.2394, 0.7137, 0.9701], ["Zr", "1a", 0.2614, 0.2131, 0.4712], ["Zr", "1a", 0.2808, 0.9662, 0.749], ["Zr", "1a", 0.4579, 0.1789, 0.2202], ["Zr", "1a", 0.4992, 0.9272, 0.4409], ["Zr", "1a", 0.5104, 0.4319, 0.9378], ["Zr", "1a", 0.5431, 0.7546, 0.7203], ["Zr", "1a", 0.7271, 0.4648, 0.6903], ["Zr", "1a", 0.7517, 0.7252, 0.4729], ["Zr", "1a", 0.7587, 0.2104, 0.9663], ["Zr", "1a", 0.7832, 0.9581, 0.2515], ["Zr", "1a", 0.9661, 0.6713, 0.2194], ["O", "1a", 0.015, 0.2465, 0.455], ["O", "1a", 0.028, 0.9476, 0.2411], ["O", "1a", 0.2872, 0.6937, 0.7294], ["O", "1a", 0.3, 0.4916, 0.9825], ["O", "1a", 0.4716, 0.4862, 0.7069], ["O", "1a", 0.5241, 0.9503, 0.1949], ["O", "1a", 0.5287, 0.2354, 0.0238], ["O", "1a", 0.7195, 0.4368, 0.4163], ["N", "1a", 0.0256, 0.7551, 0.5053], ["N", "1a", 0.2142, 0.9422, 0.9595], ["N", "1a", 0.2153, 0.7276, 0.2033], ["N", "1a", 0.2446, 0.1753, 0.7013], ["N", "1a", 0.2635, 0.2572, 0.2442], ["N", "1a", 0.4802, 0.6689, 0.4368], ["N", "1a", 0.4921, 0.1845, 0.4798], ["N", "1a", 0.509, 0.9854, 0.6994], ["N", "1a", 0.7042, 0.6831, 0.195], ["N", "1a", 0.7424, 0.9764, 0.0065], ["N", "1a", 0.757, 0.4505, 0.9329], ["N", "1a", 0.785, 0.9887, 0.5124], ["N", "1a", 0.7959, 0.7419, 0.741], ["N", "1a", 0.981, 0.2027, 0.9234], ["N", "1a", 0.983, 0.4754, 0.7383], ["N", "1a", 0.9909, 0.4392, 0.2427]], "relaxed_in": "r²SCAN", "starting_structure": "a calculated one from the Materials Project"}, "values": {"filled_shells": {"Zr 4d": {"electrons_per_atom": 1.9, "centre_eV": -3.16, "lower_mark_eV": -4.9, "upper_mark_eV": -1.2}, "O 2p": {"electrons_per_atom": 4.9, "centre_eV": -3.93, "lower_mark_eV": -5.1, "upper_mark_eV": -1.6}, "N 2p": {"electrons_per_atom": 4.2, "centre_eV": -2.06, "lower_mark_eV": -3.9, "upper_mark_eV": -0.6}}, "shares_within_0.3_eV_of_the_valence_band_top_percent": {"N 2p": 82, "Zr 4d": 9, "O 2p": 5, "the rest": 4}, "shares_within_0.3_eV_of_the_conduction_band_bottom_percent": {"Zr 4d": 90, "N 2p": 6, "O 2p": 2, "the rest": 2}, "shares_of_the_highest_filled_state_percent": {"N 2p": 84, "Zr 4d": 7, "O 2p": 5, "the rest": 4}, "shares_of_the_lowest_empty_state_percent": {"Zr 4d": 93, "N 2p": 5, "O 2p": 1, "the rest": 1}}, "ground_state": {"method": "r²SCAN", "program": "our DFT code", "energy_above_hull_meV_per_atom": 0, "magnetic_order": "none"}, "run_times": {"this_property": ["Our DFT code, r²SCAN single point with density of states (40 atoms, 4×4×4 k-mesh, 8×8×8 k-mesh for the density of states): 12 min on 16 vCPUs (AMD EPYC)."]}}